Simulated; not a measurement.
{"formula": "Zr4ZnSnC2", "space_group": "P-6m2", "property": "Bader charges", "method": {"name": "r²SCAN, with Bader's analysis of the density", "program": "our DFT code", "known_error": "In our tests on over 100 crystals, our DFT code's and VASP's mean charges of an element differed by 0.01 e in the median, and by about 0.3 e at most, in perchlorates, where our DFT code's match a calculation with all the electrons."}, "notes": ["A Bader charge is not an oxidation state: in a salt it's usually smaller, and in an alloy it also counts how the atoms share the space.", "Our own script averages the atoms' charges, and gives any maximum of the density on a bond between two like atoms of a non-metal or metalloid to those atoms.", "Electrons between the atoms, as in an electride, count as an atom's unless the density has a maximum there.", "The values leave out spin–orbit coupling."], "structure": {"cell": {"a": 3.35, "c": 14.474}, "sites": [["Zr", "2g", 0, 0, 0.3316], ["Zr", "2h", "1/3", "2/3", 0.1579], ["Zn", "1a", 0, 0, 0], ["Sn", "1d", "1/3", "2/3", 0.5], ["C", "2i", "2/3", "1/3", 0.2449]], "relaxed_in": "r²SCAN", "starting_structure": "a calculated one from the Open Quantum Materials Database"}, "values": {"mean_charges_e": {"Zr": 1.62, "Zn": -1.07, "Sn": -0.98, "C": -2.21}, "mean_basin_volumes_Å3": {"Zr": 14.3, "Zn": 25.0, "Sn": 28.7, "C": 14.8}}, "ground_state": {"method": "r²SCAN", "program": "our DFT code", "energy_above_hull_meV_per_atom": 69, "magnetic_order": "none"}, "run_times": {"this_property": ["Our DFT code, r²SCAN single point with Bader charges (8 atoms, 900 k-points): 31 s on 4 vCPUs (Intel Xeon)."]}}